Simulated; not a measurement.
{"film": "hydrogenated amorphous silicon carbonitride (SiCN:H) with 39% H", "guest": "Mn", "charge": "0", "method": "Plane-wave PAW DFT in our DFT code, at Γ, in fixed periodic cells with one added atom of the guest. Many starts were proposed by a learned potential, and r²SCAN found every structure here, with a cutoff of 330 eV, coarse grids and a held total spin. Energies are single points at those structures, with a free spin and the program's search for lower electronic states, in r²SCAN, r²SCAN+rVV10 and PBEsol at 570 eV, and in HSE06 and DD-PBE0 at 510 eV. (The cutoffs are smooth, and the program's warnings quote their upper ends, 10% higher.) Another method may prefer another site, spin or path than r²SCAN's. DD-PBE0 is PBE0 with 1/ε∞ of exact exchange, here 0.3. A full shell with a wide gap was tested for a magnetic state only in r²SCAN. There is no spin–orbit coupling, and no thermal or zero-point term. A cell's highest filled and lowest empty Kohn–Sham levels are given where they lie at the guest, shifted for its images, which can put them outside the gap.", "cells": "The film is modelled by 5 periodic cells, with no surface, which were chosen from 12 for a low energy and a wide gap. Each was built from chosen groups, with no dangling bond, by Wooten, Winer and Weaire's bond switching on our own rough springs, at a chosen 1.9 g/cm³, so its chemistry is assumed, and a deposited film has more defects. The learned potential PET-MAD-S 1.6 then relaxed each, with or without a brief anneal, and kept whichever of 50 or more local disturbances lowered it, and r²SCAN+rVV10 relaxed it to zero stress. This record uses 4 of them.", "check_against_measurements": "This film and charge haven't been checked. In the method's main check, which it missed, singly charged ions' barriers in SiO₂ and As₂Se₃ were about a quarter too low. Six looser comparisons were from 56% too low to 31% too high, and four disputed or doubtful measurements were missed by factors of 2 to 9.", "known_errors": "Cells' barriers scatter by a median 21% of their mean. A missed chain leaves a barrier too high, and a missed site too low. Searched twice as hard from another seed, 11 barriers under 2.8 eV moved by a mean of 7% (37% at worst). Higher ones are usually too high: 11 moved by a mean of 12% (39% at worst), mostly downwards. The RPA, at r²SCAN's structures, differed from 113 full shells' barriers by a mean of 4%, and VASP's r²SCAN from 14 barriers by 1%. In cells four times as large, 9 barriers at charge +1 moved by a mean of 1.4%, and 3 other saddles weren't found again. Real films have rarer and deeper traps, and other defects, than a few small cells do.", "film_alone": {"atoms_in_a_cell": {"Si": 36, "N": 22, "C": 28, "H": 54}, "density_g_per_cm3": 1.89, "r²SCAN_permittivity_at_Γ_as_a_median_of_three_cells": {"static": 4.92, "optical": 3.31}, "gap_at_Γ_eV": {"r²SCAN": 4.04, "r²SCAN+rVV10": 3.95, "PBEsol": 3.52, "HSE06": 4.76, "DD-PBE0": 5.89}}, "definitions": "A cell's barrier is the highest top on the lowest chain of hops found that takes the guest from its lowest site to a site at least 10 Å away, and counts from the lowest site. The search, in r²SCAN, pulled the guest from the low sites in many directions, ran elastic bands between some of them, converged the saddles that mattered, and relaxed to both sides of each. The other methods were run only at the first site and r²SCAN's one or two highest tops, so they can miss their own highest. It's that atom's own barrier, with no field and no other defect. The charge is the whole cell's, and the barrier has no correction for its images. The film's strain energy is that of its atoms as they stand, with the guest taken away, over the untouched film. Its lasting change compares the last site with the first, each emptied and relaxed. Two of the film's atoms count as bonded up to 0.33 Å over their covalent radii's sum, unless both are Si, Ge, B or P and they share two or more N, O or C neighbours. A bond is listed as broken or made only if their distance also changes by over 0.5 Å, and a metal's contacts with metals, Si or Ge aren't listed.", "this_charge's_mean_energy_over_the_stablest_at_mid-gap_eV": {"r²SCAN": 0.0, "HSE06": 0.0}, "mean_barrier_eV": {"r²SCAN": 2.75, "r²SCAN+rVV10": 2.73, "PBEsol": 2.65, "HSE06": 2.84, "DD-PBE0": 2.87}, "methods_spread_percent_of_r²SCAN's": 8, "methods_agree_on_the_cells'_order": false, "rates": {"about": "log₁₀ of the rate a second of such a move, from each method's mean barrier, with an assumed prefactor of 10¹³ a second, no field, and the film and the charge unchanged. An error of 0.2 eV is 1.5 powers of ten at 400 °C.", "100 °C": {"r²SCAN": -24.1, "r²SCAN+rVV10": -23.9, "PBEsol": -22.8, "HSE06": -25.4, "DD-PBE0": -25.8, "r²SCAN's_slowest_and_fastest_cells": [-27.4, -20.3]}, "400 °C": {"r²SCAN": -7.6, "r²SCAN+rVV10": -7.4, "PBEsol": -6.8, "HSE06": -8.3, "DD-PBE0": -8.5, "r²SCAN's_slowest_and_fastest_cells": [-9.4, -5.4]}}, "by_cell": {"cell 1": {"search": "4 paths that a learned potential proposed, 121 pulls (3 of them drawing together atoms of the film that had lost a bond) and 3 bands met 96 sites and 22 converged saddles, in 9,434 force calls, of which the last 3,651 gained little or nothing.", "barrier_eV": {"r²SCAN": 2.63, "r²SCAN+rVV10": 2.62, "PBEsol": 2.38, "HSE06": 2.71, "DD-PBE0": 2.72}, "r²SCAN": {"lowest_site": {"film's_bonds_changed": {"broken": {"N–H": 1}}, "neighbours_Å": "H 1.65, N 2.04, N 2.29, N 2.31", "guest's_Bader_charge_e": 1.21, "cell's_moment_μB": 5.0, "guest's_Hirshfeld_moment_μB": 4.57, "highest_filled_level": {"over_the_film's_valence_edge_eV": 0.71, "share_on_the_guest": 0.46}, "lowest_empty_level": {"over_the_film's_valence_edge_eV": 3.72, "share_on_the_guest": 0.68}, "film's_strain_energy_eV": 5.27, "atoms_within_3.6_Å_of_the_guest_xyz": "H -1.24 0.96 0.51; N 1.69 -1.10 0.30; N -1.38 -1.82 -0.17; N 0.90 -0.18 -2.12; H -1.95 -1.70 0.67; Si 1.73 -1.62 -1.31; H -2.10 -0.03 2.10; H -1.52 2.59 -0.56; H 0.54 2.65 1.47; H -1.76 0.96 -2.38; Si 1.92 -2.25 1.53; Si -0.45 -3.33 0.03; Si -2.42 -1.87 -1.60; Si -0.29 -0.61 -3.39; H 1.47 3.02 -1.06; Si 1.88 1.24 -2.77"}, "highest_top": {"distance_from_the_lowest_site_Å": 10.5, "film's_bonds_changed_since_then": "none", "neighbours_Å": "H 1.65, H 2.00, H 2.11, H 2.11, N 2.12", "guest's_Bader_charge_e": 1.23, "cell's_moment_μB": 5.0, "guest's_Hirshfeld_moment_μB": 4.5, "highest_filled_level": {"over_the_film's_valence_edge_eV": 0.2, "share_on_the_guest": 0.3}, "lowest_empty_level": {"over_the_film's_valence_edge_eV": 2.81, "share_on_the_guest": 0.61}, "film's_strain_energy_eV": 6.68, "atoms_within_3.6_Å_of_the_guest_xyz": "H -0.87 1.11 -0.84; H -0.87 -0.24 1.78; H 0.31 -1.07 -1.79; H 2.05 0.14 0.44; N -0.41 -1.62 -1.29; C 1.80 0.40 1.50; Si 0.41 -0.21 2.62; H 1.91 1.47 1.65; N 2.74 -1.06 -0.76; H 1.33 2.83 0.35; H -0.70 2.79 -1.61; H 2.65 -0.09 1.98; Si 0.45 -3.18 -1.04; Si -1.58 -1.69 -2.66"}, "hops": [{"top_eV": 0.91, "neighbours_at_the_top_Å": "H 1.64, N 1.99, N 2.27", "next_site_eV": 0.52, "neighbours_there_Å": "H 1.66, N 1.95", "guest_moves_Å": 2.3, "film's_largest_move_Å": 4.4, "lesser_sites_passed": 1}, {"top_eV": 2.36, "neighbours_at_the_top_Å": "H 1.64, N 2.13, H 2.14", "next_site_eV": 1.3, "neighbours_there_Å": "H 1.67, N 2.13, N 2.27, N 2.50", "guest_moves_Å": 7.0, "film's_largest_move_Å": 5.3, "lesser_sites_passed": 2}, {"top_eV": 2.63, "neighbours_at_the_top_Å": "H 1.65, H 2.00, H 2.11, H 2.11, N 2.12", "next_site_eV": 0.95, "neighbours_there_Å": "H 1.66, N 2.12, N 2.25, N 2.26", "guest_moves_Å": 4.1, "film's_largest_move_Å": 3.9}], "film's_bonds_changed_at_the_end": "none", "lasting_change_in_the_film_eV": 1.45}}, "cell 2": {"search": "3 paths that a learned potential proposed, 515 pulls (73 of them drawing together atoms of the film that had lost a bond) and 19 bands met 178 sites and 54 converged saddles, in 23,456 force calls, of which the last 7,671 gained little or nothing.", "barrier_eV": {"r²SCAN": 2.91, "r²SCAN+rVV10": 2.88, "PBEsol": 2.51, "HSE06": 3.1, "DD-PBE0": 3.21}, "r²SCAN": {"lowest_site": {"film's_bonds_changed": {"broken": {"Si–N": 1, "Si–C": 1, "C–H": 1}, "made": {"Si–H": 1, "Si–N": 1}}, "neighbours_Å": "N 2.03, C 2.20, C 2.33, N 2.57", "guest's_Bader_charge_e": 1.26, "cell's_moment_μB": 5.0, "guest's_Hirshfeld_moment_μB": 4.49, "highest_filled_level": {"over_the_film's_valence_edge_eV": 1.13, "share_on_the_guest": 0.37}, "film's_strain_energy_eV": 4.96, "atoms_within_3.6_Å_of_the_guest_xyz": "N 0.15 -1.80 -0.93; C 1.23 1.18 -1.40; C -1.57 0.94 1.44; H 1.01 1.50 1.76; N -1.74 0.91 -1.65; H 1.38 2.17 -0.95; Si -2.40 1.48 -0.10; Si -0.26 1.37 -2.49; Si -0.34 1.78 2.39; Si -1.11 -2.77 -0.36; N -2.32 -1.89 0.58; Si 1.54 -2.11 -1.92; H -0.14 -2.01 2.66; H 2.47 -2.31 0.23"}, "highest_top": {"distance_from_the_lowest_site_Å": 2.5, "film's_bonds_changed_since_then": {"broken": {"Si–H": 2, "Si–N": 1}, "made": {"Si–N": 1, "Si–C": 1, "C–H": 1}}, "neighbours_Å": "H 1.64, H 2.06, H 2.13", "guest's_Bader_charge_e": 0.47, "cell's_moment_μB": 5.0, "guest's_Hirshfeld_moment_μB": 4.42, "lowest_empty_level": {"over_the_film's_valence_edge_eV": 3.3, "share_on_the_guest": 0.62}, "film's_strain_energy_eV": 1.87, "atoms_within_3.6_Å_of_the_guest_xyz": "H -0.37 1.58 -0.23; H -0.30 -0.04 -2.04; H 0.65 0.97 1.78; H 0.63 -1.76 1.40; H 2.17 -0.86 -0.02; Si -2.05 0.99 0.81; N 0.31 -1.53 2.35; Si 0.88 0.01 2.93; C -0.34 0.21 -3.11; H -1.49 -2.58 1.04; N -1.98 0.40 2.47; C 3.25 -0.59 0.03; C -3.33 -0.05 0.00; H 0.71 -2.88 -1.53; H -0.49 1.29 -3.18"}, "hops": [{"top_eV": 2.88, "neighbours_at_the_top_Å": "N 2.01, C 2.24, C 2.36, N 2.37", "next_site_eV": 1.57, "neighbours_there_Å": "H 2.01, N 2.02, C 2.22, N 2.22, N 2.55", "guest_moves_Å": 0.5, "film's_largest_move_Å": 2.9}, {"top_eV": 2.34, "neighbours_at_the_top_Å": "H 1.65, N 2.03, C 2.32, N 2.56", "next_site_eV": 0.55, "neighbours_there_Å": "H 1.72, H 2.01, C 2.19, C 2.45, N 2.57", "guest_moves_Å": 1.3, "film's_largest_move_Å": 2.4}, {"top_eV": 1.13, "neighbours_at_the_top_Å": "H 1.67, C 2.13, N 2.34, N 2.44", "next_site_eV": 0.63, "neighbours_there_Å": "H 1.66, C 2.13, N 2.32, N 2.32", "guest_moves_Å": 1.1, "film's_largest_move_Å": 1.0}, {"top_eV": 2.91, "neighbours_at_the_top_Å": "H 1.64, H 2.06, H 2.13", "next_site_eV": 1.91, "neighbours_there_Å": "H 1.67, H 2.02, Si 2.47", "guest_moves_Å": 2.8, "film's_largest_move_Å": 2.7, "lesser_sites_passed": 2}, {"top_eV": 2.68, "neighbours_at_the_top_Å": "H 1.91, H 2.04", "next_site_eV": 1.8, "neighbours_there_Å": "H 1.66, H 2.05, Si 2.48", "guest_moves_Å": 2.2, "film's_largest_move_Å": 2.9, "lesser_sites_passed": 5}, {"top_eV": 2.72, "neighbours_at_the_top_Å": "H 1.67, H 2.09, Si 2.39", "next_site_eV": 2.14, "neighbours_there_Å": "none (the nearest is H at 2.73)", "guest_moves_Å": 5.4, "film's_largest_move_Å": 2.9, "lesser_sites_passed": 1}], "film's_bonds_changed_at_the_end": {"broken": {"Si–H": 1, "Si–N": 1}, "made": {"Si–N": 1, "Si–C": 1, "C–H": 1}}, "lasting_change_in_the_film_eV": -2.59}}, "cell 3": {"search": "3 paths that a learned potential proposed, 255 pulls (17 of them drawing together atoms of the film that had lost a bond) and 14 bands met 116 sites and 31 converged saddles, in 12,474 force calls, of which the last 3,883 gained little or nothing.", "barrier_eV": {"r²SCAN": 2.46, "r²SCAN+rVV10": 2.47, "PBEsol": 2.36, "HSE06": 2.5, "DD-PBE0": 2.53}, "r²SCAN": {"lowest_site": {"film's_bonds_changed": {"broken": {"N–H": 1}}, "neighbours_Å": "H 1.68, N 2.05, N 2.30", "guest's_Bader_charge_e": 1.23, "cell's_moment_μB": 5.0, "guest's_Hirshfeld_moment_μB": 4.6, "highest_filled_level": {"over_the_film's_valence_edge_eV": 0.9, "share_on_the_guest": 0.39}, "lowest_empty_level": {"over_the_film's_valence_edge_eV": 3.57, "share_on_the_guest": 0.63}, "film's_strain_energy_eV": 5.22, "atoms_within_3.6_Å_of_the_guest_xyz": "H -1.13 0.50 -1.13; N -0.49 -0.11 1.98; N 2.02 -0.47 -0.99; H -0.67 -2.16 0.58; Si -0.65 -1.80 2.06; H 1.88 2.06 0.95; H 2.41 0.07 1.85; H -0.72 -1.80 -2.59; Si 2.08 0.47 -2.47; H -3.23 0.47 0.91; H -0.55 2.78 -1.94; H 0.30 3.40 -0.54; C 3.10 -0.71 1.52; Si 2.50 -2.18 -1.29; Si -0.54 0.73 3.46; N 2.22 2.05 -1.96"}, "highest_top": {"distance_from_the_lowest_site_Å": 6.8, "film's_bonds_changed_since_then": "none", "neighbours_Å": "H 1.63, H 2.05, N 2.33, N 2.62", "guest's_Bader_charge_e": 1.19, "cell's_moment_μB": 5.0, "guest's_Hirshfeld_moment_μB": 4.61, "lowest_empty_level": {"over_the_film's_valence_edge_eV": 2.42, "share_on_the_guest": 0.72}, "film's_strain_energy_eV": 5.83, "atoms_within_3.6_Å_of_the_guest_xyz": "H -1.25 0.68 0.81; H 1.37 1.47 -0.39; N 2.12 -0.64 0.72; H -1.05 1.49 -1.60; Si 2.40 0.38 -0.72; H -1.58 -1.99 0.28; N 1.63 -0.48 -1.99; H -1.51 -0.13 -2.21; C -0.98 0.80 -2.45; H 0.32 -2.52 -1.17; Si 1.75 -2.41 0.78; H 0.62 -2.52 1.75; H 0.72 2.03 2.32; H -1.52 -2.53 -1.43; Si 0.72 0.47 -3.23; C -2.08 -2.59 -0.50; C 1.28 -2.97 -0.90; H -3.08 -0.41 1.39; H -2.13 -1.18 2.59"}, "hops": [{"top_eV": 1.83, "neighbours_at_the_top_Å": "H 1.68, N 2.11, H 2.13, N 2.22", "next_site_eV": 1.58, "neighbours_there_Å": "H 1.66, N 2.09, N 2.23, H 2.27", "guest_moves_Å": 4.1, "film's_largest_move_Å": 5.6, "lesser_sites_passed": 1}, {"top_eV": 1.9, "top_is": "the highest point of a pull or a band, as no saddle converged", "neighbours_at_the_top_Å": "H 1.66, N 2.06, H 2.22, H 2.26", "next_site_eV": 1.23, "neighbours_there_Å": "H 1.64, N 2.02, N 2.29", "guest_moves_Å": 0.4, "film's_largest_move_Å": 2.9}, {"top_eV": 2.44, "neighbours_at_the_top_Å": "H 1.66, H 2.18, N 2.23, H 2.24, H 2.27, N 2.43, N 2.51, Si 2.51", "next_site_eV": 2.26, "neighbours_there_Å": "H 1.65, N 2.21, H 2.22, H 2.29, C 2.34", "guest_moves_Å": 3.3, "film's_largest_move_Å": 4.6, "lesser_sites_passed": 1}, {"top_eV": 2.46, "neighbours_at_the_top_Å": "H 1.63, H 2.05, N 2.33, N 2.62", "next_site_eV": 0.0, "neighbours_there_Å": "H 1.68, N 2.05, N 2.30", "guest_moves_Å": 5.6, "film's_largest_move_Å": 3.1, "lesser_sites_passed": 1}], "film's_bonds_changed_at_the_end": "none", "lasting_change_in_the_film_eV": 0.0}}, "cell 4": {"search": "7 paths that a learned potential proposed, 249 pulls and 16 bands met 158 sites and 47 converged saddles, in 17,954 force calls, of which the last 3,961 gained little or nothing.", "barrier_eV": {"r²SCAN": 2.99, "r²SCAN+rVV10": 2.93, "PBEsol": 3.34, "HSE06": 3.05, "DD-PBE0": 3.01}, "r²SCAN": {"lowest_site": {"film's_bonds_changed": {"broken": {"Si–C": 1}}, "neighbours_Å": "H 2.12, C 2.16, Si 2.38, Si 2.52", "guest's_Bader_charge_e": 0.87, "cell's_moment_μB": 5.0, "guest's_Hirshfeld_moment_μB": 4.48, "highest_filled_level": {"over_the_film's_valence_edge_eV": 0.91, "share_on_the_guest": 0.28}, "lowest_empty_level": {"over_the_film's_valence_edge_eV": 2.98, "share_on_the_guest": 0.72}, "film's_strain_energy_eV": 1.81, "atoms_within_3.6_Å_of_the_guest_xyz": "H 0.75 -1.52 1.27; C 1.15 0.61 -1.72; C 1.71 -0.99 1.15; Si -1.47 1.84 0.34; Si 2.41 -0.26 -0.70; H -2.57 0.67 -1.55; Si 1.01 2.48 -1.56; N 1.93 1.78 1.85; C -2.98 1.10 -0.63; C -0.46 3.23 -0.62; H 0.47 -3.02 -1.30; Si 2.20 0.22 2.58; H -2.01 2.45 1.59"}, "highest_top": {"distance_from_the_lowest_site_Å": 8.2, "film's_bonds_changed_since_then": "none", "neighbours_Å": "H 2.05, H 2.06, N 2.44, Si 2.67", "guest's_Bader_charge_e": 0.74, "cell's_moment_μB": 5.0, "guest's_Hirshfeld_moment_μB": 5.29, "highest_filled_level": {"over_the_film's_valence_edge_eV": 1.24, "share_on_the_guest": 0.43}, "lowest_empty_level": {"over_the_film's_valence_edge_eV": 2.52, "share_on_the_guest": 0.78}, "film's_strain_energy_eV": 2.25, "atoms_within_3.6_Å_of_the_guest_xyz": "H -0.63 1.85 -0.62; H 0.13 -1.56 1.34; N 2.29 0.13 -0.83; C 0.26 2.25 -1.16; C 1.16 -1.97 1.22; Si 1.92 1.83 -0.29; H 0.22 1.79 -2.15; Si 2.67 -1.06 0.47; C 1.63 1.89 1.52; H -2.08 1.85 1.87; H 1.49 -2.01 2.27; H -3.10 -0.82 1.31; H 0.95 -1.52 -3.07"}, "hops": [{"top_eV": 2.77, "neighbours_at_the_top_Å": "H 2.10, Si 2.67", "next_site_eV": 2.56, "neighbours_there_Å": "N 2.22, Si 2.76", "guest_moves_Å": 3.6, "film's_largest_move_Å": 1.7, "lesser_sites_passed": 2}, {"top_eV": 2.94, "neighbours_at_the_top_Å": "N 2.12, H 2.21", "next_site_eV": 2.17, "neighbours_there_Å": "N 2.19, N 2.45, N 2.52", "guest_moves_Å": 3.5, "film's_largest_move_Å": 1.5, "lesser_sites_passed": 1}, {"top_eV": 2.99, "neighbours_at_the_top_Å": "H 2.05, H 2.06, N 2.44, Si 2.67", "next_site_eV": 0.06, "neighbours_there_Å": "H 2.11, C 2.16, Si 2.38, Si 2.52", "guest_moves_Å": 5.6, "film's_largest_move_Å": 1.1}], "film's_bonds_changed_at_the_end": "none", "lasting_change_in_the_film_eV": 0.07}}}, "doubts": ["Some of these results are doubtful; see the notes after them."], "notes_on_the_results": {"doubts": ["In cell 1 the guest leaves the film damaged, so a lower way probably exists, which may be a collective one.", "In cell 3 the guest leaves the film damaged, so a lower way probably exists, which may be a collective one."]}, "run_times": ["further relaxations at one charge, in r²SCAN at the searches' cutoff, in our DFT code, 4 runs (141 atoms): 144 to 219 s each on one H100.", "a stretch of the search for hops, in r²SCAN at the searches' cutoff, in our DFT code, 8 runs (141 atoms): 613 to 3,789 s each on one H100.", "searches for saddles and their ends with a learned potential, and not DFT, 8 runs (141 atoms): 305 to 770 s each on one shared H100.", "saddles from proposed paths, in r²SCAN at the searches' cutoff, in our DFT code, 4 runs (141 atoms): 132 to 406 s each on one H100.", "bands that could complete a lower chain, in r²SCAN at the searches' cutoff, in our DFT code, 4 runs (141 atoms): 35 to 99 s each on one H100.", "single points in r²SCAN, with the search for lower states, in our DFT code, 14 runs (140 to 141 atoms): 33 to 837 s each on 8 vCPUs (AMD EPYC, AMD EPYC 9755, Intel Xeon 6975P-C, Intel Xeon Platinum 8488C).", "single points in r²SCAN, then r²SCAN+rVV10, then PBEsol, with the search for lower states, in our DFT code, 11 runs (141 atoms): 131 to 330 s each on 8 vCPUs (AMD EPYC, AMD EPYC 9755, Intel Xeon 6975P-C).", "single points in HSE06, then DD-PBE0, with the search for lower states, in our DFT code, 11 runs (141 atoms): 25 to 42 s each on one H100.", "relaxations of the film with the guest taken out, in r²SCAN at the searches' cutoff, in our DFT code, 4 runs (140 atoms): 181 to 522 s each on 4 vCPUs (AMD EPYC, AMD EPYC 9755)."]}